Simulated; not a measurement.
{"formula": "Ca2MnTiO6", "space_group": "I4/m", "property": "phonon spectrum", "method": {"name": "harmonic phonons by finite displacements in r²SCAN+U", "program": "Our DFT code for the forces and phonopy 4.13 for the interpolation, with our own scripts for the force constants and sums", "known_error": "In our tests of r²SCAN, 11 of 136 crystals with a measured structure had an imaginary mode, and in 7 crystals whose lowest mode was at 20i to 73i cm⁻¹, VASP's lay within 9 cm⁻¹ of it."}, "notes": ["The force constants are from frozen waves at 4 distinct wavevectors, on a superlattice that is at least 10 Å across.", "The LO–TO splitting is from Born charges and ε∞ found by perturbation theory in our DFT code with PBEsol+U, on the crystal as relaxed in PBEsol+U, with a U of 3.9 eV on Mn, so the longitudinal modes and the highest frequency are less sure than the rest.", "The zone's boundary is listed only where a wave doubles the cell.", "The dispersion's lines are in the reciprocal axes of the conventional cell, and run from Γ up to the wave that doubles the primitive cell. A point with * is interpolated, which is least sure for the lowest branches, and can make a real mode imaginary. At ζ = 0 the longitudinal modes have their shift for that direction. A mode with * that lies below the lowest calculated one may be the interpolation's own error.", "A negative frequency is an imaginary one.", "Wavevectors q are in the reciprocal axes of the conventional cell.", "The remaining notes are on the crystal's structure and ground state.", "A real form can lie above another if it is made at high pressure or temperature. DFT can also misrank two forms, as r²SCAN puts rutile above anatase, and hcp Co above bcc.", "In our tests on oxides, the gap in r²SCAN with a U missed measured ones by 0.5 eV on average, and was about as often too wide as too narrow.", "r²SCAN+U can choose the wrong magnetic order, or give one to a crystal that really has none."], "caution": "Some of these results are doubtful; see the notes after them.", "values": {"has_imaginary_modes": true, "most_imaginary_frequency_cm-1": -95, "most_imaginary_at": "Γ", "highest_frequency_cm-1": 839, "optical_frequencies_at_gamma_cm-1": [-95, -95, 166, 166, 202, 202, 224, 239, 259, 259, 275, 280, 294, 294, 338, 438, 440, 440, 455, 455, 462, 554, 554, 575, 581, 590, 829], "frequencies_at_zone_boundary_cm-1": {"q = (1/2, 1/2, 0)": [-88, 120, 145, 146, 152, 168, 199, 204, 221, 232, 259, 283, 306, 307, 317, 320, 342, 356, 358, 360, 485, 486, 486, 489, 542, 554, 555, 594, 754, 805], "q = (1/2, 0, 1/2)": [102, 121, 123, 139, 143, 160, 189, 205, 220, 232, 266, 279, 306, 314, 330, 350, 351, 380, 399, 414, 424, 431, 498, 504, 566, 571, 577, 590, 804, 822], "q = (0, 0, 1)": [116, 116, 132, 132, 156, 184, 184, 218, 222, 248, 248, 297, 297, 300, 303, 308, 308, 355, 364, 364, 471, 471, 486, 503, 546, 546, 559, 595, 777, 791]}, "dispersion_cm-1": {"(ζ, 0, 0)": {"ζ = 0": [-95, -95, 0, 0, 0, 166, 193, 202, 202, 224, 239, 259, 275, 280, 293, 294, 338, 426, 438, 440, 455, 455, 462, 466, 555, 575, 581, 590, 753, 829], "ζ = 1/2*": [98, 118, 129, 149, 160, 175, 177, 211, 214, 225, 241, 274, 299, 336, 337, 343, 350, 367, 399, 414, 424, 442, 495, 521, 566, 572, 578, 581, 787, 835], "ζ = 1": [116, 116, 132, 132, 156, 184, 184, 218, 222, 248, 248, 297, 297, 300, 303, 308, 308, 355, 364, 364, 471, 471, 486, 503, 546, 546, 559, 595, 777, 791]}, "(ζ, ζ, 0)": {"ζ = 0": [-95, -95, 0, 0, 0, 166, 193, 202, 202, 224, 239, 259, 275, 280, 293, 294, 338, 426, 438, 440, 455, 455, 462, 466, 555, 575, 581, 590, 753, 829], "ζ = 1/6*": [-96, 62, 86, 95, 119, 169, 189, 198, 198, 214, 237, 267, 284, 299, 304, 313, 339, 391, 414, 418, 464, 466, 476, 487, 549, 576, 581, 597, 768, 834], "ζ = 1/4*": [-95, 113, 121, 129, 166, 170, 179, 193, 202, 219, 233, 277, 290, 308, 313, 327, 344, 351, 396, 404, 471, 478, 485, 497, 543, 568, 573, 601, 775, 831], "ζ = 1/2": [-88, 120, 145, 146, 152, 168, 199, 204, 221, 232, 259, 283, 306, 307, 317, 320, 342, 356, 358, 360, 485, 486, 486, 489, 542, 554, 555, 594, 754, 805]}, "(0, 0, ζ)": {"ζ = 0": [-95, -95, 0, 0, 0, 166, 166, 202, 202, 224, 242, 259, 259, 275, 294, 294, 338, 433, 440, 440, 455, 455, 462, 483, 555, 555, 581, 590, 781, 829], "ζ = 1/2*": [88, 88, 117, 117, 161, 174, 174, 183, 183, 190, 245, 273, 273, 292, 306, 306, 329, 346, 406, 406, 470, 470, 475, 502, 549, 549, 563, 592, 794, 809], "ζ = 1": [116, 116, 132, 132, 156, 184, 184, 218, 222, 248, 248, 297, 297, 300, 303, 308, 308, 355, 364, 364, 471, 471, 486, 503, 546, 546, 559, 595, 777, 791]}}, "density_of_states": {"bin_width_cm-1": 50, "percent_of_modes": [0, 2, 11, 11, 10, 9, 11, 8, 7, 5, 7, 10, 0, 0, 0, 3, 3], "percent_imaginary": 0.9}, "mean_frequency_cm-1": null, "zero_point_energy_meV_per_atom": null, "vibrational_entropy_J_per_K_mol_atoms": null, "isochoric_heat_capacity_J_per_K_mol_atoms": null}, "structure": {"cell": {"a": 5.294, "c": 7.662}, "sites": [["Ca", "4d", 0, 0.5, 0.25], ["Mn", "2a", 0, 0, 0], ["Ti", "2b", 0, 0, 0.5], ["O", "4e", 0, 0, 0.2463], ["O", "8h", 0.1928, 0.2999, 0]], "relaxed_in": "r²SCAN+U (U = 1.7 eV on Mn and 1.4 eV on Ti)", "starting_structure": "a calculated one from the Open Quantum Materials Database"}, "ground_state": {"method": "r²SCAN+U", "program": "our DFT code", "energy_above_hull_meV_per_atom": 13, "magnetic_order": "antiferromagnetic"}, "notes_on_the_results": {"notes": ["There are imaginary modes at 2 of the 4 wavevectors that were calculated. The lowest calculated mode is 95i cm⁻¹ at Γ. It has 92% of its kinetic energy on O. O moves furthest. So the crystal would distort at 0 K, unless zero-point motion prevents it. Heat can make such a structure stable, which harmonic phonons can't show.", "The optical frequencies at Γ are without the shift of the longitudinal modes, which takes none above the highest.", "The sums over the modes don't count as values, since they need every mode to be real. With every imaginary mode, which is 0.9% of all, taken as a real one of the same size, the sums over the zone give a mean frequency of 356 cm⁻¹, a zero-point energy of 66.1 meV per atom, and at 298 K an entropy of 18.8 and a heat capacity of 19.2 J/(K·mol of atoms). The lowest gap in the spectrum runs from 527 to 538 cm⁻¹.", "The forces are those of its calculated antiferromagnetic order at 0 K.", "The remaining notes are on the crystal's structure and ground state.", "The crystal lies 13 meV per atom above another structure of this formula, one from the Materials Project in space group P2_1/c."]}, "run_times": {"this_property": ["Our DFT code, r²SCAN+U single point (20 atoms, 108 k-points, spin-polarised): 53 s on 4 vCPUs (Intel Xeon).", "Our DFT code, r²SCAN+U single point, 46 runs (spin-polarised): from 7 s (20 atoms, 108 k-points) to 68 s (40 atoms, 54 k-points) on 16 vCPUs, summing to 28 min.", "Our DFT code, PBEsol+U single point, 2 runs (20 atoms, spin-polarised): 10 s (36 k-points) and 23 s (200 k-points) on 4 vCPUs (Intel Xeon).", "Our DFT code, PBEsol+U relaxation (20 atoms, 36 k-points, spin-polarised, 5 steps): 16 s on 4 vCPUs (Intel Xeon).", "Our DFT code, PBEsol+U single point with band energies, 2 runs (20 atoms, 200 k-points, spin-polarised): 25 s (bands at 46 k-points) and 33 s (bands at 3 k-points) on 16 vCPUs (Intel Xeon).", "Our DFT code, PBEsol+U DFPT permittivity and Born charges with their ground state (20 atoms, 100 k-points, further k-points of its own for the field's response, spin-polarised): 96 s on 16 vCPUs (Intel Xeon).", "phonopy, phonon spectrum and thermal properties from given force constants (10 atoms): 5 s on 4 vCPUs (AMD EPYC).", "phonopy, phonon density of states from given force constants (10 atoms): 3 s on 4 vCPUs (AMD EPYC).", "phonopy, phonon dispersion from given force constants (10 atoms): 1 s on 4 vCPUs (AMD EPYC).", "Together these used 8.2 vCPU-hours."]}}